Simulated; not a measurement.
{"formula": "Ba4AlIr2O10", "space_group": "Cmc2_1", "property": "relaxed structure and formation energy", "method": {"name": "r²SCAN", "program": "Our DFT code, and our DFT code for spin–orbit coupling, in r²SCAN's locally collinear form", "known_error": "On oxides and halides in our tests, it missed measured formation enthalpies by 0.07 eV per atom and volumes by 1% on average. Its competing phases and elements may have used any of our builds. Put on one zero, their energies agreed within 0.13 meV per atom in nine of ten, but about one magnetic run in fifty ended in another state."}, "notes": ["A learned potential took the relaxation's first steps, and DFT finished it. No distortion of lower symmetry was looked for, except any that an order of spins or orbitals brings, so the crystal may be unstable against one.", "The values with spin–orbit coupling rest on a further run, with no atom moved and the spins started along c. All the others leave it out. In our tests on six compounds, our DFT code and VASP differed by 0.01 eV per atom on average in the coupling's effect on the formation energy.", "The hull is built from a list of measured and predicted phases of these elements, in the same method. Most of those were relaxed by a learned potential and then loosely by DFT, which in a few left the potential's cell as it was.", "In our tests the cohesive energies of 22 transition metals missed by 0.4 eV per atom on average, and a compound carries its elements' errors in proportion.", "A label such as Ba1 counts that element's sites, in the structure's order.", "The formation energy is relative to bcc Ba, fcc Al, fcc Ir and O₂ molecules.", "Our list of phases has no other structure of this formula, so none was compared.", "The relaxed crystal is itself among the listed phases, one from the Materials Project.", "Its gap is called direct or indirect in the zone of the magnetic cell, which is twice as large as the crystal's primitive cell and folds its bands.", "r²SCAN can choose the wrong magnetic order, or give one to a crystal that really has none."], "caution": "Some of these results are doubtful; see the notes after them.", "structure": {"cell": {"a": 5.701, "b": 13.423, "c": 12.948}, "sites": [["Ba", "4a", 0, 0.0051, 0], ["Ba", "4a", 0, 0.2113, 0.2406], ["Ba", "4a", 0, 0.29, 0.522], ["Ba", "4a", 0, 0.4886, 0.7662], ["Al", "4a", 0, 0.3871, 0.0378], ["Ir", "4a", 0, 0.1313, 0.7335], ["Ir", "4a", 0, 0.246, 0.8858], ["O", "4a", 0, 0.0138, 0.2255], ["O", "4a", 0, 0.2081, 0.0322], ["O", "4a", 0, 0.2879, 0.733], ["O", "4a", 0, 0.4812, 0.5433], ["O", "8b", 0.2179, 0.3546, 0.9253], ["O", "8b", 0.2303, 0.1348, 0.8498], ["O", "8b", 0.2468, 0.3631, 0.1309]], "relaxed_in": "r²SCAN", "before_relaxation": {"source": "a calculated one from the Materials Project", "space_group": "Cmc2_1", "cell": {"a": 5.793, "b": 13.477, "c": 13.306}, "sites": [["Ba", "4a", 0, 0.0093, 0], ["Ba", "4a", 0, 0.2175, 0.2391], ["Ba", "4a", 0, 0.284, 0.5232], ["Ba", "4a", 0, 0.4872, 0.7721], ["Al", "4a", 0, 0.3906, 0.0372], ["Ir", "4a", 0, 0.1246, 0.7301], ["Ir", "4a", 0, 0.25, 0.8886], ["O", "4a", 0, 0.0201, 0.2305], ["O", "4a", 0, 0.2166, 0.0348], ["O", "4a", 0, 0.28, 0.7359], ["O", "4a", 0, 0.4764, 0.5371], ["O", "8b", 0.2193, 0.3591, 0.9263], ["O", "8b", 0.2275, 0.141, 0.8447], ["O", "8b", 0.2452, 0.3726, 0.1302]]}}, "values": {"formation_energy_eV_per_atom": -2.315, "energy_above_hull_meV_per_atom": 20, "cohesive_energy_eV_per_atom": 5.51, "band_gap_eV": 0.11, "gap_is_direct": false, "least_direct_gap_eV": 0.17, "density_g_per_cm3": 7.51, "volume_Å3_per_atom": 14.57, "magnetic_order": "antiferromagnetic", "kind_of_order_is_decided_in_this_method": true, "net_moment_μB_per_formula_unit": 0.0, "formation_energy_with_spin_orbit_eV_per_atom": -2.326, "band_gap_with_spin_orbit_eV": 0.13, "dimensions_of_bonding": 3, "is_polar": true, "nearest_neighbours_Å": {"Al–O": 1.77, "Ir–O": 1.95, "Ba–O": 2.58}, "neighbours": {"Ba1, Ba2 and Ba4": "10 O at 2.66 to 3.01 Å [more O from 3.56 Å]", "Ba3": "10 O at 2.58 to 2.89 Å", "Al": "6 O (5 at 1.77 to 1.96 and 1 at 2.40 Å) [AlO₆ octahedron, uneven bonds, angles 76 to 105°]", "Ir1 and Ir2": "6 O at 1.95 to 2.10 Å and 1 Ir at 2.50 Å [IrO₆ octahedron, angles 78 to 101°]", "O1": "1 Ir at 1.95 Å and 4 Ba (1 at 2.66, 2 at 2.90 and 1 at 2.92 Å)", "O2": "1 Ir at 1.96 Å, 1 Al at 2.40 Å (Ir–O–Al 77°) and 4 Ba (1 at 2.70, 1 at 2.76 and 2 at 2.85 Å)", "O3 and O6": "2 Ir at 2.00 to 2.10 Å (74 to 77° apart) and 4 Ba at 2.72 to 2.94 Å", "O4": "1 Al at 1.77 Å and 4 Ba (1 at 2.58, 1 at 2.89 and 2 at 2.91 Å)", "O5 and O7": "1 Al at 1.88 to 1.96 Å, 1 Ir at 1.96 to 1.98 Å (Al–O–Ir 88 to 168°) and 4 Ba at 2.76 to 3.01 Å"}, "shortest_distances_of_other_pairs_Å": {"Al–Ir": 2.73, "Ba–Al": 3.3, "Ba–Ir": 3.39, "Ba–Ba": 3.79}, "lowest_mixture_of_other_formulas": [{"formula": "Ba5AlIr2O11", "space_group": "Pnma", "share_of_atoms": 0.46, "formation_energy_eV_per_atom": -2.409, "structure_is_from": "the Materials Project"}, {"formula": "Ba6Ir5O16", "space_group": "Cmce", "share_of_atoms": 0.28, "formation_energy_eV_per_atom": -1.919, "structure_is_by_analogy": true}, {"formula": "Ba2IrO5", "space_group": "Pnma", "share_of_atoms": 0.138, "formation_energy_eV_per_atom": -2.066, "structure_is_from": "Alexandria"}, {"formula": "BaAl2O4", "space_group": "P6_3", "share_of_atoms": 0.121, "formation_energy_eV_per_atom": -3.326, "structure_is_from": "the Materials Project"}], "energy_above_that_mixture_meV_per_atom": 20}, "notes_on_the_results": {"notes": ["Through its 10 O, each Ba shares faces with 5 to 6 Ba, 1 to 2 Al and 2 to 4 Ir, edges with 2 to 4 Ba, 0 to 1 Al and 0 to 1 Ir, and corners with 6 Ba, 0 to 2 Al and 2 to 3 Ir. Through its 6 O, Al shares faces with 6 Ba and 1 Ir, an edge with 1 Ba, and corners with 4 Ba and 2 Ir. Through its 6 O, Ir1 shares faces with 6 Ba and 1 Ir, an edge with 1 Ba, and corners with 4 Ba and 2 Al. Through its 6 O, Ir2 shares faces with 6 Ba, 1 Al and 1 Ir, and corners with 6 Ba.", "Spin–orbit coupling changes the gap by at most a third, and on average narrows the direct gaps by under a third of the least one, so the bands are taken not to be inverted by it.", "The two runs' gaps are 0.13 eV with the coupling and 0.12 eV without it. The gap with the coupling is given as it stands, so its difference from the ground state's own gap includes the change of PAW data. With the coupling, single spins ended up to 76° from their starting order and axis, so its changes include that.", "With spin–orbit coupling, Ir's spin density can point many ways within each atom, and r²SCAN has no unique form for that. The run with it takes the locally collinear form, which follows the spin's direction at each point. The gap and Ir's spin can depend strongly on that choice, and on the code. The projected form, which is our DFT code's default and takes only the spin along one axis, tends to give narrower gaps, and the multicollinear form wider ones. None is known to be the most accurate. We haven't tested this form's energies or densities of states against another code.", "In r²SCAN, a gap as narrow as this crystal's is often half the real one, or less."]}, "run_times": {"relaxation_and_ground_state": ["The learned potential PET-MAD, first guess at the structure, which DFT may not use (34 atoms): 14 s on 4 vCPUs (Intel Xeon).", "Our DFT code, r²SCAN single point, 8 runs (34 atoms): from 65 s (24 k-points, spin-polarised) to 4.9 min (180 k-points, spin-polarised) on 4 vCPUs, summing to 16 min.", "Our DFT code, r²SCAN single point, 7 runs (spin-polarised): from 32 s (34 atoms, 80 k-points, light settings) to 3.2 min (68 atoms, 96 k-points) on 16 vCPUs, summing to 10 min.", "Our DFT code, r²SCAN single point (68 atoms, 54 k-points, spin-polarised, light settings): 6 s on one H100 GPU.", "Our DFT code, r²SCAN relaxation, 2 runs (spin-polarised): 77 s (34 atoms, 80 k-points, 8 steps) and 2.0 min (68 atoms, 40 k-points, 6 steps) on 16 vCPUs (AMD EPYC).", "Our DFT code, r²SCAN single point with band energies, 3 runs (68 atoms, 96 k-points, spin-polarised): from 2.9 min (bands at 30 k-points) to 4.8 min (bands at 78 k-points) on 16 vCPUs (AMD EPYC), summing to 11 min.", "Our DFT code, r²SCAN single point with band energies (68 atoms, 12 k-points, bands at 14 k-points, spin-polarised): 2.1 min on 16 vCPUs (Intel Xeon).", "Our DFT code, r²SCAN+SOC single point with band energies (68 atoms, 12 k-points, bands at 14 k-points, with a search for the band edges over many further k-points): 17 min on 16 vCPUs (Intel Xeon).", "Together these used 13 vCPU-hours and 6 s of an H100."]}}